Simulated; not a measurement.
{"formula": "EuNi5", "space_group": "P6/mmm", "property": "optical response and colour of a metal", "method": {"name": "r²SCAN", "program": "dft", "known_error": "In our tests on 21 metals, its reflectance near 633 nm missed the measured one by 4 percentage points in the median, but by 19 to 28 in copper, TiN and AuAl₂, and in an earlier test by 38 in VN."}, "notes": ["The spectrum is that of independent particles, without local fields or spin–orbit coupling. The free electrons' damping isn't calculated, but taken as 0.1 eV. The transitions between bands are smeared by 0.1 eV, and their lifetimes, which would smooth peaks and dips, are left out.", "A reflectance is a flat surface's at normal incidence, and the colour is that of its mirror reflection in daylight. They and ε are means over polarisations. The film is free-standing and has that mean ε, and the sunlight is AM1.5G. The sphere is far smaller than the wavelength, and a value for a range is a mean over photon energy.", "These are the figures of the magnetic order that is given, and can change much with that order. The plasma energy and colour can be far off if the moments are false. r²SCAN misplaces the f levels of Eu, so the transitions from or to them are unreliable.", "The lowest plasmon is taken as the first energy at which ε₁ rises through zero with an ε₂ under 2, or under 5 if that zero is sharp. The strongest peak of energy loss can lie far higher.", "The remaining notes are on the crystal's structure and ground state.", "r²SCAN puts Eu's filled 4f levels too high, which narrows the gap of a compound of divalent Eu or closes it, and its volume can be 5% too small. It also binds trivalent Eu too weakly, by about 0.6 eV for each Eu atom beyond its usual error, in our test against measurement.", "r²SCAN can give a metal moments that are too large, or that the real one lacks, and can choose the wrong order."], "values": {"unscreened_plasma_energy_of_free_electrons_eV": 4.1, "least_unscreened_plasma_energy_over_polarisations_eV": 3.87, "polarisation_of_plasmon_and_onset": "along c", "lowest_plasmon_eV": 7.88, "interband_onset_eV": null, "reflectance_percent": {"450 nm": 58, "550 nm": 61, "633 nm": 62, "650 nm": 62}, "permittivity_at_633_nm": {"ε1": -6.6, "ε2": 23}, "interband_ε2": {"0.5 eV": 76, "0.75 eV": 39, "1 eV": 37, "1.25 eV": 32, "1.5 eV": 26, "2 eV": 22, "3 eV": 11, "5 eV": 5.5}, "plasmonic_quality_−ε1/ε2_at_633_nm": 0.28, "colour_CIELAB": {"L*": 82, "a*": 0, "b*": 3, "C*": 3}, "sunlight_absorbed_by_an_opaque_piece_percent": 36, "daylight_through_a_10_nm_film_percent": 22, "width_of_hyperbolic_range_eV": 0.0, "absorption_of_a_small_sphere_in_water_um2_per_um3": {"400 to 700 nm": 17, "700 to 1350 nm": 4.7}, "mean_interband_ε2_from_800_to_2500_nm": 38}, "structure": {"cell": {"a": 4.928, "c": 3.899}, "sites": [["Eu", "1a", 0, 0, 0], ["Ni", "2c", "1/3", "2/3", 0], ["Ni", "3g", 0.5, 0, 0.5]], "relaxed_in": "r²SCAN", "starting_structure": "a measured one from the Crystallography Open Database"}, "ground_state": {"method": "r²SCAN", "program": "dft", "energy_above_hull_meV_per_atom": 0, "magnetic_order": "ferrimagnetic"}, "notes_on_the_results": {"notes": ["The DFT code found the electrons' ground state again for the spectrum, with its own PAW datasets, at the structure that an earlier build had relaxed. The spectrum's ε₁ includes, at each photon energy, the part from the empty bands above those that are summed, and from the atoms' cores where their datasets allow that.", "The free electrons' plasma energy is 4.10 eV (3.9 across c and 4.5 along c). The plasmon is given for light polarised along c, where the crystal conducts best. With the transitions between bands, the lowest plasmon lies at 7.88 eV, where that polarisation's ε₁ rises through zero and ε₂, with the free electrons' part, is 1.9. By axis, the lowest plasmons are: none under 8 eV across c and 7.88 eV along c.", "For light polarised along c, the ε₂ of the transitions between bands is already over 1 at 0.3 eV, the lowest energy that is looked at, so no onset is given. A clear window, in which it stays under 1 just above the plasmon, is looked for only where the plasmon lies under 5 eV.", "The absorption of a small sphere of it in water has no strong, clear peak between 0.5 and 5 eV, but rises to 87 μm² per μm³ by 5 eV. The sphere's plasmon needs ε₁ near −3.5 and a small ε₂.", "From 7.89 eV to 8 eV, the highest that is looked at, ε₁ is negative for one polarisation and positive for another. But to count as hyperbolic it has to be larger in size than ε₂ in both, and no such range is 0.05 eV wide. Within that stretch it comes nearest at 7.99 eV, where ε is −1.3 + 2.5i across c and 0.08 + 2.0i along c."]}, "run_times": {"this_property": ["r²SCAN single point with independent-particle optics (6 atoms, 1,300 k-points, 64 empty bands, k·p interpolation between the k-points, spin-polarised): 89 s on 16 vCPUs (Intel Xeon)."]}}